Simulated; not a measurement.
{"formula": "Cs2ZnGe3S8", "space_group": "P2_1/c", "property": "relaxed structure and ground state", "method": {"name": "r²SCAN", "program": "dft", "in_general": "The crystal is relaxed with density functional theory in a plane-wave PAW code, using r²SCAN, a meta-GGA functional, with spin. DFT starts from a learned potential's guess (PET-MAD or PET-OMat) where that lies near the starting structure, and from the starting structure too where the guess goes far. A few collinear magnetic orders are tried wherever a moment survives, and the relaxation keeps the starting symmetry unless such an order lowers it. All this is at 0 K, for perfectly ordered crystals, without zero-point energy, spin–orbit coupling, a Hubbard U or long-range dispersion forces."}, "values": {"volume_Å3_per_atom": 28.8, "density_g_per_cm3": 3.32, "formation_energy_eV_per_atom": -0.861, "cohesive_energy_eV_per_atom": 3.58, "band_gap_eV": 2.56, "least_direct_gap_eV": 2.56, "magnetic_order": "none"}, "structure": {"cell": {"a": 7.312, "b": 17.076, "c": 15.636, "beta": 124.28}, "sites": [["Cs", "4e", 0.1722, 0.0614, 0.3942], ["Cs", "4e", 0.2278, 0.6515, 0.4491], ["Zn", "4e", 0.1978, 0.1451, 0.7355], ["Ge", "4e", 0.3132, 0.6462, 0.7725], ["Ge", "4e", 0.4716, 0.0223, 0.2022], ["Ge", "4e", 0.4788, 0.6855, 0.2099], ["S", "4e", 0.1908, 0.6449, 0.8718], ["S", "4e", 0.1679, 0.5435, 0.6592], ["S", "4e", 0.1709, 0.7507, 0.1609], ["S", "4e", 0.3206, 0.0315, 0.8392], ["S", "4e", 0.3124, 0.2381, 0.3315], ["S", "4e", 0.352, 0.1405, 0.1261], ["S", "4e", 0.3557, 0.5668, 0.1332], ["S", "4e", 0.326, 0.1468, 0.6289]], "relaxed_in": "r²SCAN", "starting_structure": "a calculated one from the Open Quantum Materials Database", "before_relaxation": {"space_group": "P2_1/c", "cell": {"a": 7.311, "b": 17.079, "c": 14.728, "beta": 116.02}, "sites": [["Cs", "4e", 0.1329, 0.0613, 0.3893], ["Cs", "4e", 0.2206, 0.6509, 0.4546], ["Zn", "4e", 0.2406, 0.1464, 0.743], ["Ge", "4e", 0.2767, 0.6491, 0.7772], ["Ge", "4e", 0.4628, 0.0204, 0.2021], ["Ge", "4e", 0.4766, 0.6847, 0.2061], ["S", "4e", 0.1095, 0.6475, 0.8701], ["S", "4e", 0.1696, 0.5441, 0.6673], ["S", "4e", 0.1764, 0.7418, 0.175], ["S", "4e", 0.3317, 0.0344, 0.8494], ["S", "4e", 0.3411, 0.2457, 0.3546], ["S", "4e", 0.3617, 0.1408, 0.1315], ["S", "4e", 0.3883, 0.5632, 0.1346], ["S", "4e", 0.3928, 0.149, 0.6312]]}}, "notes_on_the_results": {"notes": ["Relaxed Cs₂ZnGe₃S₈: space group P2_1/c, 56 atoms in the primitive cell, 28.80 Å³ per atom, 3.32 g/cm³", "Neighbours: Cs1 has 10 S at 3.49 to 4.23 Å and 1 Zn at 4.21 Å [1 more S at 4.96 Å]. Cs2 has 10 S at 3.64 to 4.19 Å [1 more S at 4.61 Å]. Zn has 4 S (1 at 2.33, 2 at 2.35 and 1 at 2.36 Å) [ZnS₄ tetrahedron]. Ge1, Ge2 and Ge3 have 4 S at 2.16 to 2.29 Å [GeS₄ tetrahedron, angles 96 to 117°]. S1 and S5 have 1 Ge at 2.16 to 2.19 Å, 1 Zn at 2.35 Å (Ge–S–Zn 103 to 108°) and 3 Cs (2 at 3.50 to 3.69 and 1 at 4.19 to 4.23 Å). S2 and S7 have 2 Ge at 2.23 to 2.29 Å (84 to 102° apart) and 3 Cs at 3.64 to 4.10 Å. S3 and S6 have 2 Ge at 2.23 to 2.28 Å (84 to 101° apart) and 2 Cs at 3.71 to 3.93 Å. S4 has 1 Ge at 2.16 Å, 1 Zn at 2.36 Å (Ge–S–Zn 102°) and 3 Cs (1 at 3.71, 1 at 3.74 and 1 at 3.81 Å). S8 has 1 Ge at 2.18 Å, 1 Zn at 2.33 Å (Ge–S–Zn 108°) and 1 Cs at 3.49 Å. The shortest Ge–Ge distance is 3.04 Å and Zn–Ge 3.51 Å.", "DFT ends in this structure both from the starting structure and from a learned potential's guess.", "Formation energy: −0.861 eV per atom, from bcc Cs (space group Im-3m), hcp Zn (space group P6_3/mmc), Ge (space group Fd-3m) and orthorhombic S₈ (space group Fddd).", "Magnetism: no moments survive from a start with parallel spins.", "Band gap (r²SCAN): 2.56 eV, direct, at Γ."]}, "run_times": {"this_calculation": ["The learned potential PET-MAD, first guess at the structure, which DFT may not use (56 atoms): 15 s on 4 vCPUs (Intel Xeon).", "r²SCAN single point, 3 runs (56 atoms): from 36 s (36 k-points) to 4.5 min (8 k-points, spin-polarised) on 16 vCPUs (Intel Xeon), summing to 9.5 min.", "r²SCAN relaxation, 3 runs (56 atoms): from 14 s (6 k-points, 2 steps) to 55 s (8 k-points, 7 steps) on 16 vCPUs, summing to 1.8 min.", "r²SCAN single point with band energies, 2 runs (56 atoms, 8 k-points): 30 s (bands at 15 k-points) and 58 s (bands at 33 k-points) on 16 vCPUs (AMD EPYC).", "Together these used 3.4 vCPU-hours."]}}